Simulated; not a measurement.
{"formula": "C2H5N3NaO4PS", "space_group": "P-1", "property": "spin–orbit splittings at the band edges", "method": {"name": "r²SCAN with spin–orbit coupling", "program": "dft", "known_error": "In our tests on 11 semiconductors with no atom heavier than tellurium, r²SCAN's split-off energies were typically 5% under the measured ones (in Carrier and Wei, arXiv:cond-mat/0403409), while its gaps are usually too narrow, and its spin splittings have had only one test against measurement (Sakano et al., arXiv:1205.3005)."}, "notes": ["The bands, and so the gap, were made self-consistent with spin–orbit coupling, with no atom moved.", "The crystal has an inversion, which with time reversal keeps every level twofold, so no band's spins are split.", "Coordinates of k are in the reciprocal axes of the conventional cell.", "The remaining notes are on the crystal's structure and ground state.", "The gap in r²SCAN+rVV10 is typically 20 to 30% too narrow, by our tests."], "caution": "The crystal's structure or ground state is in some doubt; see the notes after the results.", "values": {"r²SCAN_gap_without_the_coupling_eV": 4.04, "r²SCAN_gap_with_the_coupling_eV": 4.04, "valence_top_at": "near k = (−0.54, 0.25, 0.13)", "conduction_bottom_at": "near k = (0.33, −0.08, 0.42)", "valence_spin_splitting_meV": 0, "valence_spin_splitting_coefficient_α_eV_Å": 0, "conduction_spin_splitting_meV": 0, "conduction_spin_splitting_coefficient_α_eV_Å": 0}, "structure": {"cell": {"a": 5.771, "b": 6.635, "c": 10.362, "alpha": 91.76, "beta": 94.12, "gamma": 107.23}, "sites": [["Na", "2i", -0.0342, 0.3417, 0.2796], ["C", "2i", 0.2488, 1.0104, 0.1498], ["C", "2i", 0.3127, 0.7114, 0.0247], ["P", "2i", 0.4953, 0.2196, 0.7264], ["O", "2i", 0.166, 0.1625, 0.1424], ["O", "2i", 0.2614, 0.6064, 0.9197], ["O", "2i", 0.3641, 0.6558, 0.6004], ["O", "2i", 0.3238, 0.607, 0.3376], ["N", "2i", 0.1907, 0.8553, 0.0511], ["N", "2i", 0.4001, 0.9896, 0.2497], ["N", "2i", 0.4889, 0.6985, 0.1146], ["H", "2i", 0.0561, 0.8583, 0.9803], ["H", "2i", 0.3426, 0.6522, 0.5052], ["H", "2i", 0.4209, 0.4102, 0.9057], ["H", "2i", 0.4557, 0.5564, 0.6184], ["H", "2i", 0.5368, 0.8826, 0.6832], ["S", "2i", 0.1667, 0.1235, 0.6432]], "relaxed_in": "r²SCAN+rVV10", "starting_structure": "a calculated one from the Materials Project"}, "ground_state": {"method": "r²SCAN+rVV10", "program": "dft", "energy_above_hull_meV_per_atom": 99, "magnetic_order": "none"}, "notes_on_the_results": {"notes": ["Without the coupling, neither edge is a threefold level that lies clear of the other bands, so no split-off energy is given.", "The remaining notes are on the crystal's structure and ground state.", "The crystal's relaxation moved far from the starting structure."]}, "run_times": {"this_property": ["r²SCAN single point, 2 runs (34 atoms): 7 s (24 k-points) and 18 s (120 k-points) on 16 vCPUs (AMD EPYC).", "r²SCAN single point with band energies, 2 runs (34 atoms, 24 k-points): 13 s (bands at 53 k-points) and 23 s (bands at 109 k-points) on 16 vCPUs (AMD EPYC).", "r²SCAN+SOC single point with band energies (34 atoms, 24 k-points, with a search for the band edges over many further k-points): 24 s on 16 vCPUs (AMD EPYC).", "Together these used 23 vCPU-minutes."]}}